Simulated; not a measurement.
{"formula": "Rb2Ba3Br8", "space_group": "C2/m", "property": "spin–orbit splittings at the band edges", "method": {"name": "r²SCAN with spin–orbit coupling", "program": "dft", "known_error": "In our tests on 11 semiconductors with no atom heavier than tellurium, r²SCAN's split-off energies were typically 5% under the measured ones (in Carrier and Wei, arXiv:cond-mat/0403409), while its gaps are usually too narrow, and its spin splittings have had only one test against measurement (Sakano et al., arXiv:1205.3005)."}, "notes": ["The bands, and so the gap, were made self-consistent with spin–orbit coupling, with no atom moved.", "The crystal has an inversion, which with time reversal keeps every level twofold, so no band's spins are split.", "Coordinates of k are in the reciprocal axes of the conventional cell.", "The remaining notes are on the crystal's structure and ground state.", "The gap of a halide in r²SCAN+rVV10 is typically 25 to 35% too narrow, by our tests."], "values": {"r²SCAN_gap_without_the_coupling_eV": 5.16, "r²SCAN_gap_with_the_coupling_eV": 5.08, "valence_top_at": "near k = (0.06, 0.34, −0.12)", "conduction_bottom_at": "Γ", "valence_spin_splitting_meV": 0, "valence_spin_splitting_coefficient_α_eV_Å": 0, "conduction_spin_splitting_meV": 0, "conduction_spin_splitting_coefficient_α_eV_Å": 0}, "structure": {"cell": {"a": 16.501, "b": 9.672, "c": 8.102, "beta": 111.22}, "sites": [["Rb", "4i", 0.2743, 0, 0.8493], ["Ba", "2a", 0, 0, 0], ["Ba", "4h", 0, 0.2608, 0.5], ["Br", "4i", 0.1081, 0, 0.4227], ["Br", "4i", 0.3841, 0, 0.5642], ["Br", "8j", 0.1188, 0.2226, 0.9067]], "relaxed_in": "r²SCAN+rVV10", "starting_structure": "a calculated one from the Alexandria database"}, "ground_state": {"method": "r²SCAN+rVV10", "program": "dft", "energy_above_hull_meV_per_atom": 114, "magnetic_order": "none"}, "notes_on_the_results": {"notes": ["Without the coupling, neither edge is a threefold level that lies clear of the other bands, so no split-off energy is given."]}, "run_times": {"this_property": ["r²SCAN single point (13 atoms, 24 k-points): 10 s on 4 vCPUs (Intel Xeon).", "r²SCAN single point (13 atoms, 72 k-points): 10 s on 16 vCPUs (Intel Xeon).", "r²SCAN single point with band energies, 3 runs (13 atoms, 24 k-points): from 9 s (bands at 34 k-points) to 15 s (bands at 69 k-points) on 16 vCPUs, summing to 34 s.", "r²SCAN+SOC single point with band energies (13 atoms, 24 k-points, with a search for the band edges over many further k-points): 25 s on 16 vCPUs (Intel Xeon).", "Together these used 19 vCPU-minutes."]}}